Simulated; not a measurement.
{"material": "amorphous Si₇₈Zr₂₂ oxide", "nominal_atomic_percent": {"O": 66.67, "Si": 26.0, "Zr": 7.33}, "how_its_cells_were_made": "The learned potential PET-MAD-S 1.6 cooled 6 melts of about 100 atoms (starting temperature 4000 to 4300 K) at 88 to 96 K/ps, with its pressure corrected to DFT's, to 45% of their starting temperature, and then to 300 K in a few ps. VASP, in r²SCAN+rVV10 without spin, then relaxed each glass's atoms and volume at 0 K. Springs kept the hot anions from pairing. So fast a quench leaves more disorder than a real glass has, and the composition may really crystallise or unmix.", "cells": 6, "density": {"method": "The volume that VASP's r²SCAN+rVV10 gave after the learned potential's quench.", "known_error": "It was 4% from the measured density (root mean square) in 45 oxide glasses and dense films.", "g_per_cm3": 2.85}, "thermal_conductivity": {"method": "Calculated by the harmonic theory of Allen and Feldman, in r²SCAN+rVV10 without spin, by our plane-wave PAW DFT code. That relaxed each cell's atoms again at its volume, to 0.003 eV/Å, and found its force constants by perturbation theory, at 500 eV and Γ. They were interpolated to 4×4×4 wavevectors, with the long-ranged forces of the Born charges. A mode's diffusivity sums its couplings to the others by the heat flux, and we gave that sum's delta function a Gaussian's standard deviation of 1.4 to 1.5 meV, which is four spacings of the lower half of the modes. The modes have Bose–Einstein statistics, and the structure is frozen at every temperature. Anharmonicity, the long free paths of sound waves, any electrons' heat and a film's interfaces are left out.", "known_error": "It usually reads low, and it failed its check on films. For about 55 bulk oxide glasses at room temperature, it gave a median 0.8 of the measured value, and 0.65 to 1.1 for eight in ten. About a quarter of those were measured as diffusivities, which we multiplied by our own heat capacities. For 19 oxide and nitride films the median was 0.8 too, but that range was 0.5 to 1.6, and it predicted the changes between one laboratory's films no better than assuming none. In–Zn and In–Ga–Zn oxides read 0.45 to 0.75, and no oxide of Hf or Zr could be checked. Other temperatures are nearly unchecked, and the cold values can be much lower still, as Si₃N₄'s was at 100 K.", "numerical_tests": "In tests on three to fourteen oxide cells each, other k-points, a higher cutoff or HSE06 moved the value at 300 K by under 2%. Twice the atoms moved Al₂O₃'s by 2%, and SiO₂'s by −1 ± 8%. VASP's force constants, with our own sum, agreed within 3% in two cells.", "cautions": ["Some of these results are doubtful; see the notes after them."], "at_300_k_w_per_m_k": 0.751, "its_standard_error_over_the_cells": 0.01, "by_cell_at_300_k_w_per_m_k": {"1": 0.733, "2": 0.755, "3": 0.778, "4": 0.725, "5": 0.714, "6": 0.799}, "thermal_diffusivity_at_300_k_mm2_per_s": 0.417, "by_temperature_w_per_m_k": {"100 K": 0.397, "150 K": 0.535, "200 K": 0.63, "250 K": 0.698, "300 K": 0.751, "400 K": 0.824, "500 K": 0.871, "600 K": 0.902}, "notes_on_the_results": {"cautions": ["In cells 3 and 4, some interpolated modes away from Γ are imaginary, and are left out."]}}, "minimum_thermal_conductivity": {"method": "Cahill and Pohl's formula, for comparison, with the speeds of sound from Voigt's averages of VASP's r²SCAN+rVV10 elastic constants. For those a learned potential proposed how the ions follow a strain.", "known_error": "For about 75 oxides and nitrides, the value at 300 K was a median 1.0 times the measured one, and 0.7 to 1.6 for eight in ten. Such cells' Young's moduli average about a fifth under the measured ones, so the speeds are probably a tenth low.", "longitudinal_and_transverse_speeds_km_per_s": [5.39, 3.13], "at_300_k_w_per_m_k": 0.97, "at_high_temperature_w_per_m_k": 1.1}, "thermodynamics": {"method": "Our harmonic sums over the same r²SCAN+rVV10 modes of our DFT code, at constant volume.", "known_error": "They weren't checked against measurements. They leave out anharmonicity, expansion, the glass transition and the configurational entropy.", "heat_capacity_j_per_g_k": {"100 K": 0.235, "150 K": 0.364, "200 K": 0.471, "250 K": 0.559, "300 K": 0.632, "400 K": 0.741, "500 K": 0.813, "600 K": 0.862}, "vibrational_entropy_at_300_k_j_per_k_and_mole_of_atoms": 15.3, "zero_point_energy_mev_per_atom": 96.7}, "vibrations": {"method": "Our sums over the same harmonic r²SCAN+rVV10 modes and Allen–Feldman diffusivities of our DFT code, with the cells pooled. A participation ratio is 1 where all atoms share a mode's energy equally.", "known_error": "They weren't checked against measurements. In four cells of various glasses, VASP's wavenumbers agreed within about 5 cm⁻¹ (root mean square). So small a cell describes the lowest band poorly, and overstates a localised mode's participation ratio.", "columns": ["per cent of the modes", "their mean diffusivity in mm²/s", "per cent of the conductivity at 300 K", "their mean participation ratio at Γ", "per cent of the infrared intensity at Γ, by the Born charges of every cell"], "by_wavenumber_per_cm": {"0 to 100": [6.7, 0.835, 21.4, 0.39, 0.1], "100 to 200": [12.8, 0.612, 28.8, 0.44, 0.9], "200 to 300": [13.1, 0.43, 19.2, 0.42, 2.7], "300 to 400": [13.2, 0.309, 12.5, 0.43, 5.7], "400 to 500": [11.3, 0.263, 7.9, 0.41, 10.5], "500 to 600": [7.4, 0.21, 3.5, 0.3, 5.7], "600 to 700": [5.0, 0.191, 1.7, 0.26, 4.0], "700 to 800": [5.6, 0.21, 1.7, 0.26, 5.4], "800 to 900": [5.4, 0.132, 0.8, 0.16, 9.3], "900 to 1000": [5.8, 0.136, 0.7, 0.13, 19.1], "1000 to 1100": [7.3, 0.229, 1.1, 0.2, 26.7], "1100 to 1200": [5.0, 0.262, 0.6, 0.16, 7.6], "1200 to 1300": [1.4, 0.158, 0.1, 0.07, 2.3]}}, "dielectric_response": {"method": "Perturbation theory in r²SCAN+rVV10 by our DFT code, on a shifted 2×2×2 mesh, with the ions' part from the harmonic modes at Γ. One soft mode can dominate that part in a cell, so these are medians over every cell.", "known_error": "These weren't themselves checked against measurements. In 356 oxide cells both constants were a median 2% above those of a method in VASP, whose static constant erred by about 25% against measured oxides. That one was 1.6 to 1.8 times too high for five of nine films with much La or Zr, and only 0.4 to 0.6 of the four highest measured constants, those of Nb₂O₅, SrTa₂O₆, LaLuO₃ and a bismuth borate.", "electronic_dielectric_constant": 2.56, "static_dielectric_constant": 5.92, "mean_born_charges_e": {"O": -1.78, "Si": 3.35, "Zr": 4.3}}, "run_times": ["r²SCAN+rVV10 relaxation, perturbation theory with a field and Allen–Feldman sums in our DFT code, 6 runs (99 to 102 atoms): 409 to 514 s each on 16 vCPUs (AMD EPYC)."]}